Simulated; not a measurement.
{"material": "Hf0.5Zr0.5O2 with Sr on 3.12% of the cation sites and compensating vacancies on 1.56% of the O sites, as a (001) film at 0% biaxial strain", "series": ["Fluorite oxides with 1 Sr on cation sites and 1 anion vacancy, in a cell of 32 formula units, as a (001) film at 0% strain: the host changes", "Hf0.5Zr0.5O2 with 1 X on cation sites and 1 anion vacancy, in a cell of 32 formula units, as a (001) film at 0% strain: the element X changes", "Hf0.5Zr0.5O2 with n Sr on cation sites and n anion vacancies, in a cell of 32 formula units, as a (001) film at 0% strain: the number n changes", "Hf0.5Zr0.5O2 with 1 Sr on cation sites and 1 anion vacancy, in a cell of 32 formula units, as a (001) film: the strain changes"], "method": "Plane-wave PAW DFT in our DFT code, with static nuclei, in a neutral periodic cell of 32 formula units, Zr16Hf15SrO63. Structures were searched with the learned potential PET-MAD, which also proposed the steps, and relaxed on r²SCAN+rVV10's forces at the k-point (¼, ¼, ¼). Values in r²SCAN, PBEsol and LDA are each relaxed again in that functional, on its own lattice, and HSE06's are single points on the r²SCAN+rVV10 structures. Energies, gaps and charges are taken on four k-points that include Γ, after a search for lower electronic states, which also tries spin in the main method, and in the others if the gap is narrow. A gap is between the last filled and the first empty level there, a defect's included. The smooth cutoff is centred at 570 eV, or 510 eV in HSE06. The film is a bulk cell with no surfaces, whose plane is held at this strain from the same composition's stress-free polar phase (positive is tensile). It can stretch and shear out of that plane. The polar phase's long axis is a, its polar and spacer layers alternate along b, and its polar axis is c. Space groups are those of the pure oxides. The starting state was tested for a plateau by relaxing its atoms further, towards 0.001 eV/Å, and then its cell if they moved, and any fall of over 0.5 meV per formula unit was kept. The reversed states and any minimum on a route weren't tested so. The cations are in one fixed quasi-random arrangement. Coordinations are Hoppe's effective ones, with their weighted bond lengths. The dopants' and vacancies' sites aren't searched again in the reversed state, so it can differ in energy. Uniform reversal is a climbing elastic band on which the rows of anions along c are held in step, as is the ions' net shift along a and b. The atoms are otherwise free. A barrier is its top over the starting state. That top wasn't tested for a second unstable direction, so a lower way may lie beside it. The polarisation is half the charge that a reversal moves along c, by Berry phases. Those phases, and the images' and the reversed state's energies, are at (¼, ¼, ¼). The steepest slope is the field along c at which the band's own path would run downhill throughout. Nothing is relaxed in a field, so it only estimates the intrinsic coercive field. Real films switch by nuclei and moving walls, at lower fields. The free path holds no atoms, and its barrier depends on the cell's size. It was searched with PET-MAD, on which its way between the saddles rests. The other methods have only the saddle that is highest in the main one.", "known_errors": ["The checks against measurements give mean differences, for r²SCAN+rVV10 unless another method is named. Our marks were set beforehand. A value's is in brackets, and changes between compositions or stresses have to be within 50% of their size, with 80% going the right way.", "The polarisation by the tetragonal route, against spontaneous ones inferred from Y-doped HfO2 films: 12% off on 3 values (mark 20%). This met our marks.", "That polarisation, against √3 times the remanent one of (111) HfO2 films with Ce, Y or Zr: 2.1 times as large on 5 values (mark 20%); the changes are 46% off; 2 of 2 go the right way. This missed our marks. A remanent value counts only the part of a film that is polar and switches.", "The steepest slope of a uniform reversal's energy against its polarisation, on the route where it's least, against the coercive fields along c of (111) HfO2 films with Ce, Y or Zr: 7.7 times as large on 5 values (mark 50%). This missed our marks. Films switch by nuclei and moving walls.", "Barriers have no measured values. Other dopants weren't checked, nor the effects of vacancies or strain.", "VASP's r²SCAN+rVV10 differs by 4% on 22 barriers (of 74 meV per formula unit on average).", "In undoped crystals, on 24 barriers (of 106 meV per formula unit on average), the differences from the RPA are 5% for r²SCAN+rVV10, 7% for r²SCAN, 5% for PBEsol, 9% for LDA and 12% for HSE06.", "The free path is searched twice, the second time harder, and the lower sound one is kept. ", "Our DFT code warns that the Berry phases' mesh is coarse, but 2×2×4 k-points changed 15 polarisations by 0.3% at most.", "Another quasi-random arrangement of the dopants changed 48 uniform barriers by 11% on average, and 37 meV per formula unit at most."], "starting_state": {"r²SCAN+rVV10": {"a_b_c_A": [5.262, 5.046, 5.087], "angles_deg": [89.9, 90.1, 90.0], "volume_per_cation_site_A3": 33.77, "by_element": {"Sr": {"coordination": 6.3, "bond_A": 2.44, "bader_charge_e": 1.59}, "Hf": {"coordination": 6.7, "bond_A": 2.129, "bader_charge_e": 2.73}, "Zr": {"coordination": 6.6, "bond_A": 2.143, "bader_charge_e": 2.69}, "O": {"coordination": 3.4, "bond_A": 2.137, "bader_charge_e": -1.36}}, "mean_anion_shifts_from_fluorite_A": {"tetragonal_along_a": 0.347, "polar_along_c": 0.281, "antipolar_along_c": 0.277}, "mean_stress_in_the_plane_GPa": 0.0}, "gap_eV": {"r²SCAN+rVV10": 4.05, "HSE06": 5.16}}, "uniform_reversal": {"by the tetragonal structure": {"motion": "The threefold oxygens go back through their fluorite sites, and the same layers end polar.", "barrier_meV_per_formula_unit": {"r²SCAN+rVV10": 58.6, "r²SCAN": 57.5, "PBEsol": 55.0, "LDA": 52.3, "HSE06": 54.4}, "polarisation_uC_per_cm2": {"r²SCAN+rVV10": 48.5, "r²SCAN": 46.8, "PBEsol": 49.2, "LDA": 50.9}, "steepest_slope_as_a_field_there_and_back_MV_per_cm": {"r²SCAN+rVV10": [11.7, 8.0], "r²SCAN": [11.3, 7.6], "PBEsol": [11.2, 7.8], "LDA": [10.9, 7.7]}, "reversed_state's_energy_meV_per_formula_unit": {"r²SCAN+rVV10": 29.6, "r²SCAN": 27.7, "PBEsol": 26.0, "LDA": 27.1}, "r²SCAN+rVV10": {"band": "It began as a straight one by the undistorted tetragonal structure, since a band by way of the relaxed tetragonal minimum was higher.", "anions'_mean_travel_against_the_cations_A": 0.528, "effective_charge_of_an_anion_over_that_travel_e": -1.97, "images": {"charge_switched_uC_per_cm2": [0.0, 6.3, 13.0, 20.2, 28.4, 38.4, 47.0, 58.2, 68.0, 76.4, 83.9, 90.7, 97.1], "energy_meV_per_formula_unit": [0.0, 6.4, 21.7, 38.4, 50.3, 54.3, 53.8, 55.9, 58.4, 55.6, 46.0, 34.8, 29.6], "largest_force_left_eV_per_A": 0.04}}, "top": {"r²SCAN+rVV10": {"a_b_c_A": [5.262, 5.046, 5.095], "angles_deg": [90.8, 90.0, 90.0], "volume_per_cation_site_A3": 33.81, "by_element": {"Sr": {"coordination": 6.8, "bond_A": 2.407, "bader_charge_e": 1.58}, "Hf": {"coordination": 6.3, "bond_A": 2.122, "bader_charge_e": 2.73}, "Zr": {"coordination": 6.3, "bond_A": 2.136, "bader_charge_e": 2.69}, "O": {"coordination": 3.2, "bond_A": 2.133, "bader_charge_e": -1.36}}, "mean_anion_shifts_from_fluorite_A": {"tetragonal_along_a": 0.292, "polar_along_c": -0.084, "antipolar_along_c": -0.069}, "mean_stress_in_the_plane_GPa": -0.4}, "gap_eV": {"r²SCAN+rVV10": 4.25, "HSE06": 5.38}}}, "with the layers changing roles": {"motion": "The spacer layers turn polar as the polar ones turn into spacers. Halfway is the Pbcn structure, or the tetragonal one where the antipolar shift vanishes.", "barrier_meV_per_formula_unit": {"r²SCAN+rVV10": 59.3, "PBEsol": 56.0, "LDA": 56.1, "HSE06": 54.5}, "polarisation_uC_per_cm2": {"r²SCAN+rVV10": 49.2, "r²SCAN": 47.2, "PBEsol": 49.7, "LDA": 51.8}, "steepest_slope_as_a_field_there_and_back_MV_per_cm": {"r²SCAN+rVV10": [11.3, 10.0], "PBEsol": [11.4, 9.5], "LDA": [10.6, 9.6]}, "reversed_state's_energy_meV_per_formula_unit": {"r²SCAN+rVV10": 20.5, "r²SCAN": 18.6, "PBEsol": 19.7, "LDA": 22.0}, "no_field": "In r²SCAN the band takes another way, or is too irregular for one.", "antipolar_shift_near_halfway_A": {"r²SCAN+rVV10": 0.04, "r²SCAN": 0.06, "PBEsol": 0.04, "LDA": 0.03}, "r²SCAN+rVV10": {"anions'_mean_travel_against_the_cations_A": 0.536, "effective_charge_of_an_anion_over_that_travel_e": -1.96, "images": {"charge_switched_uC_per_cm2": [0.0, 3.9, 7.8, 11.9, 16.1, 20.5, 25.3, 30.4, 35.8, 39.8, 47.7, 53.4, 58.9, 64.0, 69.0, 73.9, 78.7, 83.0, 87.0, 91.0, 94.7, 98.4], "energy_meV_per_formula_unit": [0.0, 2.5, 8.9, 18.0, 28.0, 37.5, 45.4, 50.7, 53.0, 53.2, 52.7, 54.2, 56.5, 58.6, 59.1, 57.3, 52.3, 45.1, 36.7, 28.6, 22.8, 20.5], "largest_force_left_eV_per_A": 0.07}}, "top": {"r²SCAN+rVV10": {"a_b_c_A": [5.262, 5.046, 5.101], "angles_deg": [90.3, 88.8, 90.0], "volume_per_cation_site_A3": 33.85, "by_element": {"Sr": {"coordination": 6.7, "bond_A": 2.426, "bader_charge_e": 1.59}, "Hf": {"coordination": 6.3, "bond_A": 2.117, "bader_charge_e": 2.73}, "Zr": {"coordination": 6.2, "bond_A": 2.133, "bader_charge_e": 2.69}, "O": {"coordination": 3.2, "bond_A": 2.128, "bader_charge_e": -1.36}}, "mean_anion_shifts_from_fluorite_A": {"tetragonal_along_a": 0.301, "polar_along_c": -0.088, "antipolar_along_c": 0.109}, "mean_stress_in_the_plane_GPa": -1.1}, "gap_eV": {"r²SCAN+rVV10": 4.28, "HSE06": 5.41}}}, "across the cation planes": {"motion": "The threefold oxygens go on through a plane of cations, by the Pbcm structure. That moves charge the opposite way to the other two routes.", "barrier_meV_per_formula_unit": {"r²SCAN+rVV10": 148.0, "r²SCAN": 159.8, "PBEsol": 149.8, "LDA": 147.1, "HSE06": 176.4}, "polarisation_uC_per_cm2": {"r²SCAN+rVV10": 65.1, "r²SCAN": 66.4, "PBEsol": 65.1, "LDA": 65.0}, "steepest_slope_as_a_field_there_and_back_MV_per_cm": {"r²SCAN+rVV10": [16.8, 17.3], "r²SCAN": [17.5, 17.9], "PBEsol": [17.2, 17.8], "LDA": [17.8, 18.6]}, "reversed_state's_energy_meV_per_formula_unit": {"r²SCAN+rVV10": 0.8, "r²SCAN": 0.8, "PBEsol": 0.6, "LDA": 0.5}, "r²SCAN+rVV10": {"anions'_mean_travel_against_the_cations_A": 0.689, "effective_charge_of_an_anion_over_that_travel_e": -2.02, "images": {"charge_switched_uC_per_cm2": [0.0, 7.5, 17.4, 30.3, 46.4, 65.5, 84.8, 100.9, 113.3, 122.8, 130.3], "energy_meV_per_formula_unit": [0.0, 8.3, 37.0, 81.9, 127.1, 147.8, 126.8, 81.5, 37.1, 8.9, 0.8], "largest_force_left_eV_per_A": 0.03}}, "top": {"r²SCAN+rVV10": {"a_b_c_A": [5.262, 5.046, 4.977], "angles_deg": [89.5, 90.0, 90.0], "volume_per_cation_site_A3": 33.04, "by_element": {"Sr": {"coordination": 6.1, "bond_A": 2.456, "bader_charge_e": 1.59}, "Hf": {"coordination": 6.2, "bond_A": 2.118, "bader_charge_e": 2.72}, "Zr": {"coordination": 6.0, "bond_A": 2.123, "bader_charge_e": 2.67}, "O": {"coordination": 3.1, "bond_A": 2.112, "bader_charge_e": -1.35}}, "mean_anion_shifts_from_fluorite_A": {"tetragonal_along_a": 0.355, "polar_along_c": 0.613, "antipolar_along_c": 0.614}, "mean_stress_in_the_plane_GPa": 0.4}, "gap_eV": {"r²SCAN+rVV10": 3.86, "HSE06": 4.94}}}}, "easiest_uniform_route": {"r²SCAN+rVV10": "by the tetragonal structure or with the layers changing roles (within 2 meV)", "PBEsol": "by the tetragonal structure or with the layers changing roles (within 2 meV)", "LDA": "by the tetragonal structure", "HSE06": "by the tetragonal structure or with the layers changing roles (within 2 meV)"}, "lowest_free_path_found": {"search": "PET-MAD relaxed 14 paths, towards 3 reversed states. The one that was kept, by its r²SCAN+rVV10 top, began as the route across the cation planes, taken by single rows of oxygen. It has 9 high summits in PET-MAD, of which r²SCAN+rVV10 refined 1.", "barrier_meV_per_formula_unit": {"r²SCAN+rVV10": 35.9, "r²SCAN": 35.5, "PBEsol": 32.0, "LDA": 35.1, "HSE06": 37.1}, "PET-MAD": {"deepest_well_on_the_way_under_both_polar_states_meV_per_formula_unit": 12}, "r²SCAN+rVV10": {"barrier_eV_per_cell": 1.15, "barrier_over_the_lowest_uniform_one": 0.61, "rows_of_oxygen_at_the_top": {"under a fifth of the way": 4, "on their way": 4, "over four fifths of the way": 0}}, "top": {"r²SCAN+rVV10": {"a_b_c_A": [5.262, 5.046, 5.11], "angles_deg": [87.3, 90.1, 90.0], "volume_per_cation_site_A3": 33.88, "by_element": {"Sr": {"coordination": 6.2, "bond_A": 2.442, "bader_charge_e": 1.59}, "Hf": {"coordination": 6.5, "bond_A": 2.124, "bader_charge_e": 2.72}, "Zr": {"coordination": 6.6, "bond_A": 2.142, "bader_charge_e": 2.68}, "O": {"coordination": 3.3, "bond_A": 2.133, "bader_charge_e": -1.35}}, "mean_anion_shifts_from_fluorite_A": {"tetragonal_along_a": 0.333, "polar_along_c": 0.415, "antipolar_along_c": 0.418}, "mean_stress_in_the_plane_GPa": 0.8}, "gap_eV": {"r²SCAN+rVV10": 4.14, "HSE06": 5.24}}}, "changes": {"from": "Hf0.5Zr0.5O2 with Sr on 3.12% of the cation sites and compensating vacancies on 1.56% of the O sites, stress-free", "the barrier to uniform reversal by the tetragonal structure, in meV per formula unit": {"r²SCAN+rVV10": 3.3, "PBEsol": 2.8, "LDA": 3.3, "HSE06": 3.7, "methods_agree_on_the_sign": "yes among these, but there is no value in r²SCAN", "note": "The other case's record lists a doubt on this."}, "the barrier to uniform reversal with the layers changing roles, in meV per formula unit": {"r²SCAN+rVV10": 2.4, "PBEsol": 2.1, "LDA": 3.9, "HSE06": 1.3, "methods_agree_on_the_sign": "too close to tell among these, but there is no value in r²SCAN"}, "the barrier to uniform reversal across the cation planes, in meV per formula unit": {"r²SCAN+rVV10": 2.3, "r²SCAN": 2.4, "PBEsol": 1.7, "LDA": 2.1, "HSE06": 1.7, "methods_agree_on_the_sign": "too close to tell"}, "the barrier on the lowest free path found, in meV per formula unit": {"r²SCAN+rVV10": -9.5, "r²SCAN": -9.7, "PBEsol": -10.3, "LDA": -2.7, "HSE06": -4.8, "methods_agree_on_the_sign": "yes", "note": "The two paths lead to different reversed states, by different routes, which the methods can rank differently."}, "the polarisation that reverses by the tetragonal structure, in μC/cm²": {"r²SCAN+rVV10": 0.1, "r²SCAN": 0.0, "PBEsol": 0.0, "LDA": -0.1, "methods_agree_on_the_sign": "too close to tell"}, "the polarisation that reverses across the cation planes, in μC/cm²": {"r²SCAN+rVV10": -0.1, "r²SCAN": 0.0, "PBEsol": 0.0, "LDA": 0.0, "methods_agree_on_the_sign": "too close to tell"}}, "r²SCAN+rVV10_structure_at_the_top_by_the_tetragonal_structure": {"cell_A": [[10.523, 0.0, 0.0], [0.0, 10.092, 0.0], [-0.004, -0.147, 10.188]], "fractional_positions": {"Sr": "0.9949 0.9959 0.0167", "Hf": "0.0012 0.0017 0.5241; 0.0077 0.2495 0.7728; 0.9965 0.4927 0.5139; 0.0047 0.7475 0.2766; 0.2426 0.2510 0.5241; 0.2487 0.7566 0.5262; 0.5024 0.2475 0.2758; 0.5117 0.2560 0.7747; 0.4915 0.5085 0.0302; 0.4925 0.5050 0.5242; 0.5076 0.7479 0.2809; 0.7454 0.0163 0.7602; 0.7396 0.2423 0.0257; 0.7483 0.2522 0.5161; 0.7378 0.7425 0.0316", "Zr": "0.0028 0.2412 0.2683; 0.9956 0.5052 0.0258; 0.0214 0.7321 0.7608; 0.2494 0.9999 0.2716; 0.2570 0.0091 0.7784; 0.2420 0.2485 0.0240; 0.2542 0.5057 0.2779; 0.2641 0.5065 0.7814; 0.2424 0.7485 0.0310; 0.4931 0.0082 0.0278; 0.4903 0.0087 0.5246; 0.5168 0.7527 0.7747; 0.7517 0.0014 0.2701; 0.7527 0.5000 0.2730; 0.7609 0.5062 0.7730; 0.7549 0.7542 0.5242", "O": "0.1475 0.1261 0.1543; 0.0974 0.1248 0.3999; 0.1507 0.1159 0.6411; 0.1163 0.1323 0.8859; 0.0827 0.3606 0.1270; 0.1532 0.3722 0.3846; 0.0881 0.3600 0.6268; 0.1645 0.3709 0.8802; 0.1437 0.6124 0.1470; 0.1012 0.6249 0.4006; 0.1560 0.6221 0.6499; 0.1111 0.6192 0.8993; 0.1094 0.8574 0.1565; 0.1550 0.8767 0.3987; 0.0976 0.8651 0.6355; 0.1554 0.8653 0.8835; 0.3929 0.1400 0.1459; 0.3487 0.1333 0.3959; 0.3980 0.1428 0.6461; 0.3591 0.1373 0.8975; 0.3359 0.3966 0.1286; 0.4063 0.3870 0.3829; 0.3386 0.3943 0.6290; 0.4167 0.3937 0.8812; 0.3938 0.6403 0.1505; 0.3519 0.6344 0.3991; 0.4070 0.6405 0.6469; 0.3604 0.6384 0.9007; 0.3434 0.8956 0.1265; 0.4050 0.8841 0.3848; 0.3456 0.8925 0.6332; 0.4190 0.8923 0.8782; 0.6381 0.1149 0.1463; 0.5986 0.1190 0.3952; 0.6454 0.1357 0.6434; 0.6026 0.1214 0.8943; 0.5837 0.3594 0.1278; 0.6550 0.3620 0.3790; 0.5919 0.3789 0.6351; 0.6690 0.3635 0.8777; 0.6395 0.6139 0.1503; 0.6013 0.6176 0.3992; 0.6582 0.6338 0.6508; 0.6079 0.6210 0.9012; 0.5880 0.8604 0.1329; 0.6570 0.8630 0.3854; 0.6012 0.8847 0.6408; 0.6874 0.8713 0.8863; 0.8755 0.1436 0.1536; 0.8491 0.1198 0.4015; 0.8988 0.1309 0.6433; 0.8497 0.1361 0.8851; 0.8323 0.3948 0.1196; 0.9007 0.3753 0.3819; 0.8397 0.3866 0.6280; 0.9179 0.4012 0.8708; 0.8939 0.6315 0.1514; 0.8507 0.6226 0.4008; 0.9078 0.6227 0.6428; 0.8633 0.6595 0.8942; 0.8383 0.8756 0.1372; 0.9049 0.8756 0.3927; 0.8551 0.8795 0.6553"}}, "notes_on_the_results": {"doubts": ["In r²SCAN the band with the layers changing roles settled on another way than in r²SCAN+rVV10, so its top (54.6 meV per formula unit) isn't counted as this route's barrier."]}, "run_times": ["tighter r²SCAN+rVV10 relaxations of the phases in our DFT code, 6 runs (95 atoms): 55 to 76 s each on 8 vCPUs (AMD EPYC 9755, Intel Xeon).", "one route's r²SCAN+rVV10 relaxations and elastic bands in our DFT code, with starts and steps from PET-MAD, 4 runs (95 atoms): 615 to 2,359 s each on 8 vCPUs (AMD EPYC 9755).", "a search for paths with PET-MAD, and its r²SCAN+rVV10 saddles in our DFT code, 2 runs (95 atoms): 1,518 to 2,005 s each on 16 vCPUs (AMD EPYC 9755).", "r²SCAN+rVV10 single points in our DFT code, with a search for lower electronic states and Bader charges (95 atoms): 1,857 s on 8 vCPUs (AMD EPYC 9755).", "the phases, bands and saddle relaxed again in r²SCAN, in our DFT code, with steps from PET-MAD (95 atoms): 4,340 s on 8 vCPUs (AMD EPYC 9755).", "tighter r²SCAN relaxations of the phases in our DFT code (95 atoms): 262 s on 8 vCPUs (AMD EPYC 9755).", "r²SCAN single points in our DFT code, with a search for lower electronic states (95 atoms): 825 s on 8 vCPUs (AMD EPYC 9755).", "the phases, bands and saddle relaxed again in PBEsol, in our DFT code, with steps from PET-MAD (95 atoms): 2,125 s on 8 vCPUs (AMD EPYC 9755).", "tighter PBEsol relaxations of the phases in our DFT code (95 atoms): 253 s on 8 vCPUs (AMD EPYC 9755).", "PBEsol single points in our DFT code, with a search for lower electronic states (95 atoms): 245 s on 8 vCPUs (AMD EPYC 9755).", "the phases, bands and saddle relaxed again in LDA, in our DFT code, with steps from PET-MAD (95 atoms): 2,165 s on 8 vCPUs (AMD EPYC 9755).", "tighter LDA relaxations of the phases in our DFT code (95 atoms): 190 s on 8 vCPUs (AMD EPYC 9755).", "LDA single points in our DFT code, with a search for lower electronic states (95 atoms): 213 s on 8 vCPUs (AMD EPYC 9755).", "HSE06 single points in our DFT code, with a search for lower electronic states (95 atoms): 72 s on one H100.", "r²SCAN+rVV10 single points in our DFT code, with a search for lower electronic states and Berry phases (95 atoms): 3,490 s on 8 vCPUs (AMD EPYC 9755).", "r²SCAN single points in our DFT code, with a search for lower electronic states and Berry phases (95 atoms): 3,508 s on 8 vCPUs (AMD EPYC 9755).", "PBEsol single points in our DFT code, with a search for lower electronic states and Berry phases (95 atoms): 846 s on 8 vCPUs (AMD EPYC 9755).", "LDA single points in our DFT code, with a search for lower electronic states and Berry phases (95 atoms): 666 s on 8 vCPUs (AMD EPYC 9755)."]}